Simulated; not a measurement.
{"formula": "Li2IrO3", "space_group": "C2/m", "property": "the optical frequencies, with the atoms that move in each", "method": {"name": "lattice dynamics at Γ, starting from the crystal as relaxed in PBE", "program": "our DFT code", "run_in": "PBE", "as_run": ["Our DFT code calculated the vibrations at Γ by perturbation theory in PBE, for the relaxed crystal."], "in_general": "The harmonic frequencies at the zone centre of the primitive cell are calculated in the ground state's own method and magnetic order, for a metal or an insulator. They leave out the longitudinal shift, anharmonicity and the rest of the zone, so they can't show that a crystal is stable. Against 15 or more crystals' measurements, r²SCAN's and HSE06's highest frequency was typically 2 or 3% off, more if soft. Our DFT code gives the force constants, or VASP the forces on displaced atoms, from which our own scripts take them. The scripts impose the crystal's symmetry and the acoustic sum rule, and find the modes."}, "notes": ["Our DFT code calculated the vibrations at Γ by perturbation theory in PBE, for the relaxed crystal."], "caution": "Some of these results are doubtful; see the notes after them.", "values": {"lowest_optical_vibration_at_Γ_in_cm⁻¹": -24, "highest_vibration_at_Γ_without_the_longitudinal_shift_in_cm⁻¹": 651}, "structure": {"cell": {"a": 5.347, "b": 8.495, "c": 5.225, "beta": 110.71}, "sites": [["Li", "2a", 0, 0, 0], ["Li", "2d", 0, 0.5, 0.5], ["Li", "4g", 0, 0.3376, 0], ["Ir", "4h", 0, 0.1553, 0.5], ["O", "4i", 0.2575, 0, 0.7617], ["O", "8j", 0.2562, 0.1747, 0.2811]], "relaxed_in": "PBE", "starting_structure": "a calculated one from the Open Quantum Materials Database"}, "notes_on_the_results": {"notes": ["Optical vibrations at Γ in cm⁻¹, each with the element that has the largest share of its kinetic energy: 24i (95% Li), 138 (52% Ir), 177 (93% Li), 205 (54% Li), 212 (95% Li), 215 (85% Ir), 220 (70% O), 233 (92% O), 245 (93% Ir), 276 (47% Li), 291 (92% O), 301 (55% Li), 323 (87% Li), 326 (82% Li), 358 (84% O), 361 (83% Li), 383 (72% Li), 388 (96% Li), 402 (100% O), 408 (85% Li), 443 (76% Li), 457 (92% O), 468 (72% O), 477 (72% O), 489 (93% O), 506 (99% O), 509 (98% O), 513 (90% O), 518 (78% O), 536 (95% O), 557 (94% O), 618 (90% O), 651 (99% O). In a polar crystal these are the transverse frequencies.", "The lowest frequency is too near zero to tell whether the crystal would distort, since for such a vibration a real one under 55 cm⁻¹ can't be told from an imaginary one.", "By site, the lowest vibration's kinetic energy is 67% Li3 and 25% Li1.", "With an imaginary vibration, no element's frequency in step with its copies is given, nor the root mean square of all."], "on_the_method": {"caveats": ["The lowest frequency is too near zero to tell whether the crystal would distort, since for such a vibration a real one under 55 cm⁻¹ can't be told from an imaginary one."]}}, "run_times": {"this_calculation": ["Our DFT code, PBE DFPT Γ-point phonons with their ground state, 2 runs (12 atoms): 2.1 min (384 k-points) and 6.9 min (1,452 k-points) on 16 vCPUs (AMD EPYC)."]}}